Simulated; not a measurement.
{"formula": "Sb2Te3", "space_group": "R-3m", "property": "a dopant's or impurity's charge states, levels and formation energy", "of": {"defect": "Cu on Sb's site"}, "series": ["Guests on Sb's site in Sb2Te3 (R-3m)", "Cu on Sb's site in different crystals"], "results": {"r²SCAN+rVV10": {"method": {"name": "r²SCAN+rVV10 supercell at one k-point, searched from several starting structures in PBEsol, corrected for its size, and set against HSE06's band edges, with the energies of the states that are stable or nearly so from a larger supercell of 95 atoms at four k-points", "program": "VASP 6.6.1 for the supercells and the alignment of the band edges, and our DFT code for the host's permittivities, gap in HSE06 and competing phases, with our own scripts for the search, the relaxations and the size correction", "known_error": "As it's run here, against 45 measured levels of 3d metals on a site (19 in Si or Ge), this method was 0.21 eV off on average, or 17% of the gap (101% at worst), and mostly too high, where guessing mid-gap is 24% off. Any that it didn't find in the gap (8) count as at its edge. That missed our pass mark, since it often mistook the change from one guest to another. As it's run here, 30 levels of 3d metals were 0.19 eV from measured ones on average, or 22% of their mean depth, and mostly too high. Any that it didn't find in the gap (1) count as at its edge. For impurities of all sorts it missed our pass mark in Ge, since it lacked over a fifth of the levels and it often mistook the change from one guest to another: 29 levels were 24% of the gap off on average, and mostly too high. The tests of the method as it's run here weren't blind: the calculation, and our rules for which values count, were refined after results on those cases had been seen, though nothing was fitted to them. With earlier builds and no larger supercell, a blind test passed our mark on 28 levels of Ti to Cu, nearly all in tetrahedral semiconductors, whose depths were 0.18 eV from measured ones on average (21% of the mean depth), though both in gaps of over 3.5 eV were 0.8 eV too high. Formation energies were checked only for 8 interstitial 3d metals in Si, and were 0.43 eV (16%) from measured ones on average, and mostly too low.", "formation_energies": "They are VASP's, all raised by 0.03 eV, which is our DFT code's difference from it on single points at a charge of −2, each with its own elements. That is because VASP's PAW files here are lighter."}, "values": {"host_band_gap_in_HSE06_eV": 0.43, "stable_charges": [0, -1, -2], "further_charges_may_be_stable": true, "transition_levels": [{"charges": "0/-1", "rests_on": "a hydrogen-like model with r²SCAN's band mass", "above_valence_band_eV": 0.0, "below_conduction_band_eV": 0.43, "kind": "shallow acceptor"}, {"charges": "-1/-2", "rests_on": "a hydrogen-like model with r²SCAN's band mass", "above_valence_band_eV": 0.0, "below_conduction_band_eV": 0.43, "kind": "shallow acceptor"}], "formation_energy_with_fermi_level_at_valence_band_top_eV": {"0": 0.32, "-1": 0.32, "-2": 0.32}, "formation_energy_with_fermi_level_in_mid_gap_eV": -0.11, "growth_for_these_energies": {"favours_the_defect": "most", "chemical_potentials_from_elements_at_0_K_eV": {"Cu": -0.14, "Sb": -0.33}, "in_equilibrium_with": ["elemental Te", "solid Cu₅Te₄ from our own calculations"]}}, "bader_charges": {"method": "Bader's partition of r²SCAN+rVV10's density in our DFT code, on VASP's structures and spins, in units of e. They are usually much smaller than formal charges.", "by_the_cell's_charge": {"−2": {"guest": 0.2, "atom_that_it_replaces": 0.59, "nearest_neighbours": [{"element": "Te", "count": 3, "mean_charge": -0.4, "in_the_perfect_crystal": -0.35}]}}}, "second_code": {"method": "Our DFT code repeated the stable states in r²SCAN+rVV10 as single points on VASP's structures and spins, with its own PAW files and its own energies of the elements. It then searched each for a lower electronic state, with the spin free and the atoms held. The structures, the band edges, any change in a larger supercell and any hydrogen-like estimate are taken from the first calculation, so those aren't checked.", "formation_energy_from_the_elements_in_mid_gap": {"VASP_eV": 0.06, "dft_eV": 0.08}, "search_by_charge": {"−2": "It found no state more than 0.05 eV lower."}}}, "HSE06": {"method": {"name": "HSE06 supercell at one k-point, with the atoms relaxed from where r²SCAN+rVV10 left them after a search in PBEsol, and corrected for its size, with r²SCAN+rVV10's changes of energy in a larger supercell of 95 atoms at four k-points", "program": "Our DFT code, after the semilocal runs in VASP 6.6.1, with our own scripts for the search, the relaxations and the size correction", "known_error": "As it's run here, against 45 measured levels of 3d metals on a site (19 in Si or Ge), this method was 0.18 eV off on average, or 16% of the gap (101% at worst), where guessing mid-gap is 24% off. Any that it didn't find in the gap (7) count as at its edge. That missed our pass mark, since it often mistook the change from one guest to another. As it's run here, 30 levels of 3d metals were 0.18 eV from measured ones on average, or 21% of their mean depth. Any that it didn't find in the gap (5) count as at its edge. For impurities of all sorts it missed our pass mark in Ge, since it lacked over a fifth of the levels and it often mistook the change from one guest to another: 30 levels were 24% of the gap off on average, and mostly too high. The tests of the method as it's run here weren't blind: the calculation, and our rules for which values count, were refined after results on those cases had been seen, though nothing was fitted to them."}, "values": {"host_band_gap_eV": 0.47, "stable_charges": [0, -1, -2], "further_charges_may_be_stable": true, "transition_levels": [{"charges": "0/-1", "rests_on": "a hydrogen-like model with r²SCAN's band mass", "above_valence_band_eV": 0.0, "below_conduction_band_eV": 0.47, "kind": "shallow acceptor"}, {"charges": "-1/-2", "rests_on": "a hydrogen-like model with r²SCAN's band mass", "above_valence_band_eV": 0.0, "below_conduction_band_eV": 0.47, "kind": "shallow acceptor"}]}}, "DD-RSH-CAM": {"method": {"name": "DD-RSH-CAM supercell at one k-point, with the atoms relaxed from where r²SCAN+rVV10 left them after a search in PBEsol, and corrected for its size, with r²SCAN+rVV10's changes of energy in a larger supercell of 95 atoms at four k-points", "program": "Our DFT code, after the semilocal runs in VASP 6.6.1, with our own scripts for the search, the relaxations and the size correction", "known_error": "As it's run here, against 42 measured levels of 3d metals on a site (19 in Si or Ge), this method was 0.23 eV off on average, or 19% of the gap (89% at worst), where guessing mid-gap is 24% off. Any that it didn't find in the gap (7) count as at its edge. That missed our pass mark, since it often mistook the change from one guest to another. It gave no value for 3 more. As it's run here, 27 levels of 3d metals were 0.44 eV from measured ones on average, or 51% of their mean depth. We count that as a miss. Any that it didn't find in the gap (7) count as at its edge. It gave no value for 3 more, which may be the harder ones. For impurities of all sorts it missed our pass mark in Ge, since it lacked over a fifth of the levels and it often mistook the change from one guest to another: 30 levels were 23% of the gap off on average, and mostly too high. The tests of the method as it's run here weren't blind: the calculation, and our rules for which values count, were refined after results on those cases had been seen, though nothing was fitted to them."}, "values": {"host_band_gap_eV": 0.28, "stable_charges": [0, -1, -2], "further_charges_may_be_stable": true, "transition_levels": [{"charges": "0/-1", "rests_on": "a hydrogen-like model with r²SCAN's band mass", "above_valence_band_eV": 0.0, "below_conduction_band_eV": 0.28, "kind": "shallow acceptor"}, {"charges": "-1/-2", "rests_on": "a hydrogen-like model with r²SCAN's band mass", "above_valence_band_eV": 0.0, "below_conduction_band_eV": 0.28, "kind": "shallow acceptor"}]}}}, "agreement": "The functionals r²SCAN+rVV10, HSE06 and DD-RSH-CAM agree that this defect can turn negative (an acceptor level), and that it is stable at a charge of 0, −1 and −2. A level counts here however deep it is, and needn't dope the crystal. Further charges may be stable in each. Of the levels that can be compared, (0/−1) differs most: r²SCAN+rVV10, HSE06 and DD-RSH-CAM make it shallow by the same hydrogen-like model, and differ by under 1% of the gap. These results aren't independent: the hybrids start from r²SCAN+rVV10's structures and spins, or from each other's, and try no other charge, and r²SCAN+rVV10 takes HSE06's band edges.", "formation_energy_from_the_elements_in_mid_gap": {"about": "The guest comes from its element at 0 K, and any atom that it replaces returns to its own, so no compound limits their chemical potentials. The Fermi level is in the middle of HSE06's gap, and each method has its own lowest charge there. The elements have r²SCAN's structures and magnetic orders in each method, but for weak moments and moves worth under 0.05 eV, and any change that r²SCAN found in a larger supercell is added in each. Unless it's noted otherwise, the r²SCAN and rev-vdW-DF2 values are VASP's, shifted by our DFT code's difference from it on single points in r²SCAN. The HSE06 value comes from the same code and supercells as its levels, with no dispersion forces. The rev-vdW-DF2 value comes from single points in VASP on r²SCAN's structures and spins, at each charge within 0.5 eV of the lowest in r²SCAN. HSE06's and rev-vdW-DF2's formation energies haven't been checked against measurements.", "r²SCAN+rVV10": {"program": "VASP, shifted towards our DFT code", "charge": -2, "energy_eV": 0.08}, "HSE06": {"program": "our DFT code", "charge": -2, "energy_eV": -0.34, "by_charge_with_fermi_level_at_valence_band_top_eV": {"−2": 0.13}}, "rev-vdW-DF2": {"program": "VASP, shifted towards our DFT code", "charge": -2, "energy_eV": 0.21}, "agreement": {"on_the_sign": "they disagree", "spread_eV": 0.55, "spread_as_percent_of_the_mean_size": 262}}, "explaining_quantities": {"about": "These are for the first supercell, and the charges that came out stable, except those whose energy is only an estimate. Each functional relaxes from the last one's structure, and stops once it's predicted to gain under 8 meV more (16 in r²SCAN, after its first step), so distances may be a few hundredths of an Å off its own minimum, or still the last one's. One k-point can split bonds that should be equal, by as much as 6% for a soft centre in a narrow gap, and so a splitting of that size doesn't show a real distortion. A guest's move off its site may be false too. Orbitals are Kohn–Sham ones at the supercell's one k-point, which misses the band edges, and count from that functional's own valence-band top with no correction for the cell's charge, so they aren't transition levels. The nearest atoms needn't all be bonded.", "host_band_edges_on_r²SCAN+rVV10's_structure_with_the_mean_potentials_aligned": {"r²SCAN+rVV10": {"valence_band_top_eV": 0.0, "conduction_band_bottom_eV": 0.26}, "HSE06": {"valence_band_top_eV": -0.16, "conduction_band_bottom_eV": 0.27}}, "host_static_permittivity_in_r²SCAN_principal_values": [32.1, 232.4, 232.4], "r²SCAN+rVV10": {"moments_and_shares": "within VASP's atomic spheres", "nearest_atoms_of_the_replaced_atom_Å": {"Te": [2.98, 3.01, 3.02, 3.16, 3.17, 3.17]}, "by_charge": {"-2": {"no_atom_moved_in_this_functional": true, "nearest_atoms_Å": {"Te": [2.51, 2.51, 2.52, 3.93, 3.94, 3.97]}, "guest_off_its_site_Å": 1.13, "largest_move_of_a_host_atom_Å": 0.17, "the_cell's_moment_μB": 0, "highest_filled_orbital": {"eV": -0.3, "percent_on_the_guest": 2}, "lowest_empty_orbital": {"eV": 0.39, "percent_on_the_guest": 1}}}}, "HSE06": {"moments_and_shares": "Hirshfeld's and Voronoi's, in our DFT code", "nearest_atoms_of_the_replaced_atom_Å": {"Te": [2.97, 3.0, 3.0, 3.15, 3.16, 3.16]}, "by_charge": {"-2": {"nearest_atoms_Å": {"Te": [2.54, 2.54, 2.55, 3.94, 3.94, 3.97]}, "guest_off_its_site_Å": 1.13, "largest_move_of_a_host_atom_Å": 0.18, "the_cell's_moment_μB": 0, "highest_filled_orbital": {"eV": -0.3, "percent_on_the_guest": 1}, "lowest_empty_orbital": {"eV": 0.67, "percent_on_the_guest": 1}}}}, "DD-RSH-CAM": {"moments_and_shares": "Hirshfeld's and Voronoi's, in our DFT code", "nearest_atoms_of_the_replaced_atom_Å": {"Te": [2.97, 3.0, 3.01, 3.16, 3.17, 3.17]}, "by_charge": {"-2": {"nearest_atoms_Å": {"Te": [2.59, 2.6, 2.61, 3.9, 3.92, 3.92]}, "guest_off_its_site_Å": 1.08, "largest_move_of_a_host_atom_Å": 0.17, "the_cell's_moment_μB": 0, "highest_filled_orbital": {"eV": -0.3, "percent_on_the_guest": 1}, "lowest_empty_orbital": {"eV": 0.49, "percent_on_the_guest": 1}}}}}, "structure": {"host": {"relaxed_in": "r²SCAN+rVV10", "relaxed_by": "our DFT code", "cell": {"a": 4.286, "c": 30.922}, "sites": [["Sb", "6c", 0, 0, 0.3973], ["Te", "3a", 0, 0, 0], ["Te", "6c", 0, 0, 0.2145]], "starting_structure": "a measured one from the Crystallography Open Database"}, "defect_in_r²SCAN+rVV10": {"supercell_vectors_Å": [[10.716, -3.712, 0.0], [-4.286, 2.475, -10.307], [0.0, 14.849, 0.0]], "the_16_nearest_atoms_from_the_guest_by_charge_Å": {"-2": [["Te", 2.13, -1.19, 0.56], ["Te", -2.15, -1.19, 0.54], ["Te", -0.01, 2.47, 0.52], ["Te", 0.04, -2.4, -3.11], ["Te", -2.09, 1.25, -3.1], ["Te", 2.13, 1.23, -3.12], ["Te", 0.04, -2.45, 3.53], ["Te", -2.09, 1.26, 3.54], ["Sb", -2.1, -3.64, -1.14], ["Te", 2.2, 1.24, 3.56], ["Sb", -4.21, 0.0, -1.16], ["Sb", 2.15, -3.66, -1.13], ["Sb", 2.12, 3.67, -1.16], ["Sb", -2.11, 3.69, -1.13], ["Sb", 4.27, 0.01, -1.09], ["Te", 0.0, -4.89, 0.57]]}}}, "notes": {"on all the methods": ["Charges from 0 to −4 were calculated, in a supercell of 50 atoms whose images lie 11.3 Å apart. There, at one mean-value k-point, away from Γ, VASP relaxed 29 defect structures with PBEsol, and then, with r²SCAN+rVV10, the best at each charge that the defect held. A relaxation stops, often at its first step in the second functional, once it is predicted to gain under 4 meV more in the first or 8 meV in the second (16 after its first step), and that gain is counted. One that runs out of steps may have up to 50 meV left. The size correction (after Kumagai and Oba) uses a static permittivity of 32 to over 200 by axis. Across a direct gap of only 0.29 eV that permittivity may be too large, and so the correction too small. It may also be unconverged. Of the structures in PBEsol, 4 began from random distortions, at a charge of −2. Where PBEsol left other forms near the best there, the lowest few were relaxed in r²SCAN+rVV10 too. That stage found no clearly lower state that is counted.", "Only the nearest neighbours are listed, so longer bonds may be left out.", "Every value leaves out spin–orbit coupling, which in r²SCAN+rVV10 narrows the host's gap by 0.16 eV (59%).", "The host was relaxed with its symmetry kept. On a coarser k-mesh that both codes took, VASP's gap with the supercell's PAW files differs from our DFT code's in HSE06 by −0.080 eV (−18.4%), and in DD-RSH-CAM by −0.078 eV (−27.9%). The conduction-band bottom is set by our DFT code's gap, so depths below it from VASP's cells would change by as much against VASP's own.", "DD-RSH-CAM's share of exact exchange comes from the electronic permittivity in r²SCAN, and wasn't made self-consistent. Fitted to the screening in the random-phase approximation on r²SCAN's bands, its inverse range is 1.18 Å⁻¹.", "Spin–orbit coupling closes the host's gap in r²SCAN, or nearly does, and may invert its bands, so that gap's change may understate how far the edges move.", "The search can still miss a lower structure. In 91 settled defects of a random sample, twelve further random starting structures at each charge that they held lowered the least energy at some Fermi level by over 0.1 eV in 11, in r²SCAN's first supercell. The median of those falls was 0.4 eV (17% of the gap), and the largest 1.9 eV. Counting unstable charges too, 27 of 424 states fell by over 0.1 eV. This record's values include no such further random structures.", "To scale any error here, 0.1 eV is 23% of this crystal's gap in HSE06. The tests and other runs of ours that the methods' notes cite mostly used earlier builds of the programs."], "on r²SCAN+rVV10": ["Aligned by the mean electrostatic potential, HSE06's valence-band top lies 0.16 eV below r²SCAN+rVV10's, and its conduction-band bottom 0.02 eV above r²SCAN+rVV10's, whose gap is 0.26 eV with the supercell's settings. Unless it is said below, a deep level stays put while those edges move, so its depth changes by that edge's shift.", "With r²SCAN+rVV10, VASP also relaxed the states that are stable or nearly so in a larger supercell, of 95 atoms whose images lie 14.9 Å apart, and corrected them likewise. That changed their energies by +0.07 eV at −2. In that cell they and the perfect crystal were last relaxed with four k-points in place of one, which by itself changed their energies by up to 0.10 eV. The results include those changes, while the structures are the first cell's. Any other charge takes the change of the nearest one that was repeated. Counting from the valence-band top, the first cell alone gave (0/−1) shallow, under 0.01 eV from the valence-band top by a hydrogen-like model; (−1/−2) shallow, under 0.01 eV from the valence-band top by a hydrogen-like model.", "The level (0/−1) is shallow: no deeper state of its hole was found by a search that began in PBEsol, and a hydrogen-like model with a calculated band mass of 0.13 free-electron masses binds it by under 0.01 eV. The level (−1/−2) is shallow: no deeper state of its hole was found by a search that began in PBEsol, and a hydrogen-like model with a calculated band mass of 0.13 free-electron masses binds it by under 0.01 eV.", "At a charge of −2, it has 3 Te at 2.51 Å, where Sb had 6 Te at 3.00 to 3.17 Å (of which 3 Te are now 3.93 to 3.97 Å away), and lies 1.1 Å off the site.", "Where Cu has a partly filled d or f shell, its levels are less sure, since r²SCAN misplaces such a shell. No run was made at a positive charge, since the search stops where PBEsol shows no level of the defect's own for more holes, so such a state isn't ruled out.", "With the Fermi level less than 0.27 eV below the conduction-band bottom its energy is below zero, so it would form until it had pushed the Fermi level back.", "The chemical potentials rest on energies at 0 K in r²SCAN+rVV10, by our DFT code, of the elements, the host and any competing phases, each relaxed within its symmetry and searched for lower magnetic states in small cells. Those phases were picked from lists of known and predicted crystals by earlier calculations and learned potentials' estimates, so one may have been missed. Unmeasured cells that seem to be only the host with a little of the guest weren't counted.", "The potentials depend on a compound of which our lists have no measured structure. If it isn't really so stable, the defect would usually cost less."], "on HSE06": ["Our DFT code then relaxed the perfect cell and two of the defect's structures in HSE06, on the same lattice but without dispersion forces. The perfect cell's atoms moved by up to 0.04 Å, which gained 0.04 eV, and the defect's structures were given the same moves beforehand. The valence-band top and the gap of 0.47 eV are HSE06's by our DFT code for the crystal's own cell, whose atoms were relaxed likewise, but on a k-mesh and with its symmetry kept. That widened the gap by 0.04 eV.", "At each structure's end our DFT code searched for a lower electronic state, with the net spin free. The atoms were held in that search, so it can miss a state that is lower only once they have moved. For the states that count it found none more than 0.03 eV lower.", "With r²SCAN+rVV10, VASP also relaxed the states that are stable or nearly so in a larger supercell, of 95 atoms whose images lie 14.9 Å apart, and corrected them likewise. That changed their energies by +0.07 eV at −2. In that cell they and the perfect crystal were last relaxed with four k-points in place of one, which by itself changed their energies by up to 0.10 eV. HSE06 wasn't run in that cell, and its energies at those charges are given the same changes. Any other charge takes the change of the nearest one that was repeated.", "As the Fermi level rises through the gap, the defect's charge goes from 0 to −1, then −2. (0/−1) is shallow: no deeper state of its hole was found, and a hydrogen-like model with a calculated band mass of 0.13 free-electron masses binds it by under 0.01 eV. (−1/−2) is shallow: no deeper state of its hole was found, and a hydrogen-like model with a calculated band mass of 0.13 free-electron masses binds it by under 0.01 eV. No positive state was found to be stable in the gap.", "Counting from the valence-band top, the study from r²SCAN+rVV10's energies, in HSE06's gap of 0.43 eV on r²SCAN's structure, has (0/−1) shallow, under 0.01 eV from the valence-band top by a hydrogen-like model; (−1/−2) shallow, under 0.01 eV from the valence-band top by a hydrogen-like model.", "At a charge of −2, it has 3 Te at 2.54 Å, where Sb had 6 Te at 2.99 to 3.16 Å (of which 3 Te are now 3.94 to 3.97 Å away), and lies 1.1 Å off the site.", "In HSE06 some of the charge is in a band at a charge of −1, so that state is left out.", "The defect's own relaxation in HSE06 gained 0.04 eV at −2.", "Where Cu has a partly filled d or f shell, its levels are less sure, since its starting structures and spins come from semilocal functionals, and a hybrid too can misplace such a shell. No run was made at a positive charge, since the search stops where PBEsol shows no level of the defect's own for more holes, so such a state isn't ruled out.", "These further numbers aren't settled. A state at a charge of −1 isn't counted, since some of the charge is in a band. If it is counted, then by HSE06's own states, at −1 and −2, (−1/−2) lies 0.21 eV inside the valence band. The energy of so spread a hole depends on the cell. At its one k-point, the perfect crystal's highest filled level lies 0.29 eV below the valence-band top, and the hole gains up to 0.08 eV by exchange with itself.", "A shallow level's depth isn't the hybrid's own, since the model takes the mass and permittivity that the study in r²SCAN used."], "on DD-RSH-CAM": ["Our DFT code then relaxed the perfect cell and two of the defect's structures in DD-RSH-CAM, on the same lattice but without dispersion forces. The perfect cell's atoms moved by up to 0.01 Å, which gained 0.00 eV, and the defect's structures were given the same moves beforehand. The valence-band top and the gap of 0.28 eV are DD-RSH-CAM's by our DFT code for the crystal's own cell, whose atoms were relaxed likewise, but on a k-mesh and with its symmetry kept. That hardly changed the gap. DD-RSH-CAM's share of exact exchange falls from 100% at short range to 3% at long range, which is the inverse of the crystal's electronic permittivity, and is half way between at 0.4 Å.", "At each structure's end our DFT code searched for a lower electronic state, with the net spin free. The atoms were held in that search, so it can miss a state that is lower only once they have moved. For the states that count it found none more than 0.03 eV lower.", "With r²SCAN+rVV10, VASP also relaxed the states that are stable or nearly so in a larger supercell, of 95 atoms whose images lie 14.9 Å apart, and corrected them likewise. That changed their energies by +0.07 eV at −2. In that cell they and the perfect crystal were last relaxed with four k-points in place of one, which by itself changed their energies by up to 0.10 eV. DD-RSH-CAM wasn't run in that cell, and its energies at those charges are given the same changes. Any other charge takes the change of the nearest one that was repeated.", "As the Fermi level rises through the gap, the defect's charge goes from 0 to −1, then −2. (0/−1) is shallow: no deeper state of its hole was found, and a hydrogen-like model with a calculated band mass of 0.13 free-electron masses binds it by under 0.01 eV. (−1/−2) is shallow: no deeper state of its hole was found, and a hydrogen-like model with a calculated band mass of 0.13 free-electron masses binds it by under 0.01 eV. No positive state was found to be stable in the gap.", "Counting from the valence-band top, the study from r²SCAN+rVV10's energies, in HSE06's gap of 0.4 eV, has (0/−1) shallow, under 0.01 eV from the valence-band top by a hydrogen-like model; (−1/−2) shallow, under 0.01 eV from the valence-band top by a hydrogen-like model.", "At a charge of −2, it has 3 Te at 2.60 Å, where Sb had 6 Te at 2.99 to 3.17 Å (of which 3 Te are now 3.91 Å away), and lies 1.1 Å off the site.", "In DD-RSH-CAM some of the charge is in a band at a charge of −1, so that state is left out.", "The defect's own relaxation in DD-RSH-CAM gained 0.07 eV at −2.", "Where Cu has a partly filled d or f shell, its levels are less sure, since its starting structures and spins come from semilocal functionals, and a hybrid too can misplace such a shell. No run was made at a positive charge, since the search stops where PBEsol shows no level of the defect's own for more holes, so such a state isn't ruled out.", "These further numbers aren't settled. A state at a charge of −1 isn't counted, since some of the charge is in a band. If it is counted, then by DD-RSH-CAM's own states, at −1 and −2, (−1/−2) lies 0.25 eV inside the valence band. The energy of so spread a hole depends on the cell. At its one k-point, the perfect crystal's highest filled level lies 0.30 eV below the valence-band top, and the hole gains up to 0.05 eV by exchange with itself.", "A shallow level's depth isn't the hybrid's own, since the model takes the mass and permittivity that the study in r²SCAN used."]}, "run_times": ["HSE06 single point, with a search for lower states, in our DFT code (50 atoms): 589 s on 8 vCPUs (Intel Xeon).", "HSE06 relaxation, with a search for lower states, in our DFT code, 3 runs (50 atoms): 446 to 1,642 s each on 8 vCPUs (AMD EPYC, Intel Xeon).", "HSE06 band edges of the host in our DFT code, 2 runs (5 atoms): 14 to 17 s each on 16 vCPUs (AMD EPYC, Intel Xeon).", "HSE06 relaxation of the host's own cell in our DFT code (5 atoms): 22 s on 8 vCPUs (Intel Xeon).", "DD-RSH-CAM single point, with a search for lower states, in our DFT code (50 atoms): 626 s on 8 vCPUs (Intel Xeon).", "DD-RSH-CAM relaxation, with a search for lower states, in our DFT code, 3 runs (50 atoms): 472 to 1,999 s each on 8 vCPUs (Intel Xeon).", "DD-RSH-CAM band edges of the host in our DFT code, 2 runs (5 atoms): 16 to 19 s each on 16 vCPUs (AMD EPYC, Intel Xeon).", "DD-RSH-CAM relaxation of the host's own cell in our DFT code (5 atoms): 43 s on 8 vCPUs (Intel Xeon).", "HSE06 single point of a reference in our DFT code, 2 runs (1 to 2 atoms): 14 to 64 s each on 8 vCPUs (AMD EPYC, Intel Xeon).", "r²SCAN+rVV10 single point, with a search for lower states, in our DFT code, 2 runs (50 atoms): 116 to 186 s each on 8 vCPUs (Intel Xeon).", "r²SCAN+rVV10 single point of a reference in our DFT code, 2 runs (1 to 2 atoms): 3 to 10 s each on 8 vCPUs (AMD EPYC)."]}